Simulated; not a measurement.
{"material": "amorphous SiO₂/largely crystalline HfO₂ with an oxide layer of 75% Th and 25% Al", "family": "dipole layers between amorphous silica and largely crystalline hafnia", "design": {"dopant": "Th", "codopant": "Al", "share": 25}, "added_cations_1e14_per_cm2": {"Al": 1.81, "Th": 5.44}, "method": "Learned potentials made this structure. NEP89 quenched the two films, and PET-MAD relaxed them, and then, with every mass set to 25 u, melted the middle of the stack at 5000 K, held it at 3200 K for 4.5 ps, cooled it to 1400 K in 9 ps and then to 100 K, and relaxed it. r²SCAN at 500 eV (PAW, Γ point, dipole correction) then relaxed it for up to 12 steps, towards 0.12 eV/Å. Atoms tagged 0 stayed where the potentials put them, and those tagged 2 moved as one body. The undoped stacks' and crystalline oxides' values were calculated beforehand in the DFT code, with the same PAW files. A threshold shift is the vacuum step of a blank, which is the same stack with a layer of HfO₂, less this stack's.", "check_against_measurements": "This method missed its check: for six elements, differences between mean shifts were 0.32 V off, where 0.25 was allowed and predicting no change gives 0.44. That supports a large change's direction, and not its size. The other quantities are unchecked. Measured with Al alone, in other stacks: +40 mV for each 10¹⁴/cm² (Suarez-Segovia et al., IEEE Electron Device Letters), and +0.12 V for 0.56 nm of its oxide (Zheng et al., IEEE Transactions on Electron Devices, 2022). No measured shift was compared for Th.", "limits": "There is no silicon channel, gate metal or fixed charge, and the layer was put at the interface by hand. The potentials have no explicit long-range electrostatics. PET-MAD's energies favour large dipoles more than r²SCAN's do, so it probably exaggerates differences between layers. The slab's free faces can set its gap. The melt's height is fixed by an assumed volume for each oxide, which the added thickness mostly repeats.", "note": "This is one small glass. Its step scatters from glass to glass by 0.6 to 1.2 V, depending on the layer, so only the mean of many is a prediction. A state's shares are as the DFT code divides it among the atoms, and another division would give other shares.", "zero_of_the_shifts": "The blank only adds HfO₂ to HfO₂, which should shift nothing, yet its vacuum step lies 0.26 ± 0.05 V from that of the stack with no layer, for an unknown cause. So the zero of these shifts is unsure by about that much, and those from the blank were mostly more negative than the measured ones. This layer's mean shift is negative from the blank and positive from the stack with no layer, so the calculation doesn't show which way it moves a threshold.", "threshold_shift_of_all_cells_V": {"mean": -0.252, "standard_error": 0.064, "cells": 127, "mean_from_the_stack_with_no_layer": 0.019}, "r2SCAN": {"vacuum_step_hafnia_less_silica_eV": -0.364, "slab_gap_eV": 3.741, "highest_filled_state_shares": {"O": 0.95, "Si": 0.0, "Hf": 0.05, "Th": 0.0, "Al": 0.0}, "lowest_empty_state_shares": {"O": 0.37, "Si": 0.02, "Hf": 0.26, "Th": 0.34, "Al": 0.01}, "threshold_shift_V": -0.37, "largest_force_left_eV_per_angstrom": 0.636, "dopants": {"Al": {"effective_coordination_number": 4.35, "oxygen_bond_angstrom": 1.812, "share_of_its_oxygens_on_Si": 0.22, "share_of_its_oxygens_on_Hf": 0.67}, "Th": {"effective_coordination_number": 5.65, "oxygen_bond_angstrom": 2.337, "share_of_its_oxygens_on_Si": 0.39, "share_of_its_oxygens_on_Hf": 0.57}}, "Si_O_Si_bridges": 42, "oxygens_on_one_Si": 12, "O_O_bonds": 0}, "structure_from_the_learned_potentials": {"cell_angstrom": [10.5, 10.5, 29.0], "elements": "O O Si O O O O O O O Si O O O Si Si O O Si Si O O Si Si O O Si O Si Si O Si Si Si Si Si O Si Si O Si O Si O O O O O Si O O O O O O Si O O O O O O O Si O O Si O O O O O O Hf Hf Hf O O O Hf O O O O O Hf O O O Hf Hf Hf O O O Hf O O O O O Hf O O O O O O O Hf O O O O Hf O Hf O O Hf Hf O O O Hf O O O O O Hf O Hf Hf Hf Hf O Hf O O O Hf O Hf O O O O O O O O Th Th O O O Al Th O Al O O O Th Th Th", "tags": "10100010110100101111011010000011100011111111101011110000100000100001011122112221211122111112122221211212212122121111121221112222222111121112222111111111111111111111111", "positions_angstrom": [[8.405, 8.766, 9.914], [10.096, 2.97, 5.989], [0.914, 10.023, 11.176], [10.276, 7.886, 8.113], [8.275, 9.634, 7.469], [0.673, 5.413, 7.231], [8.616, 2.39, 10.606], [6.567, 9.819, 5.324], [1.236, 6.309, 9.698], [0.202, 0.962, 11.5], [7.968, 6.648, 6.338], [6.318, 5.976, 12.881], [10.433, 0.871, 7.534], [6.603, 4.826, 8.33], [7.737, 6.703, 13.195], [10.237, 1.318, 5.979], [4.398, 4.056, 12.744], [9.146, 1.969, 13.326], [7.632, 8.871, 15.22], [2.284, 5.562, 10.72], [8.426, 7.992, 5.482], [3.552, 2.054, 11.061], [6.029, 4.386, 12.667], [3.906, 7.888, 7.888], [3.63, 6.444, 10.961], [9.047, 0.356, 5.355], [1.273, 0.52, 8.365], [5.052, 3.951, 6.509], [8.095, 9.594, 5.856], [8.754, 8.41, 8.421], [6.286, 4.107, 11.077], [4.828, 7.455, 10.573], [3.126, 2.681, 9.62], [2.573, 0.771, 5.825], [4.541, 2.48, 6.96], [5.128, 10.182, 5.99], [2.278, 9.793, 11.946], [9.156, 1.387, 11.765], [8.727, 9.048, 11.452], [7.898, 8.036, 12.346], [6.817, 5.165, 9.905], [5.186, 8.461, 11.753], [3.665, 2.536, 12.6], [2.772, 4.226, 9.907], [1.814, 5.346, 12.287], [2.347, 10.496, 7.261], [6.656, 3.705, 14.008], [4.578, 6.407, 7.74], [9.349, 3.757, 10.004], [8.413, 5.085, 10.145], [6.152, 6.603, 10.179], [0.032, 3.901, 11.083], [7.896, 7.128, 7.907], [5.435, 1.147, 6.671], [3.135, 2.264, 6.164], [9.962, 4.317, 6.952], [8.966, 5.704, 13.015], [4.354, 2.448, 8.566], [2.32, 7.533, 7.65], [6.473, 6.124, 5.981], [8.878, 5.3, 6.228], [1.109, 0.936, 5.144], [4.257, 8.396, 9.371], [0.96, 6.769, 8.125], [9.624, 3.639, 8.398], [4.681, 8.892, 6.875], [5.628, 5.337, 7.132], [1.834, 1.892, 9.044], [3.78, 10.468, 5.066], [3.804, 3.094, 15.52], [6.139, 9.489, 14.813], [1.052, 9.953, 9.549], [5.728, 5.852, 21.924], [6.982, 2.35, 23.505], [7.048, 4.97, 16.016], [0.151, 5.515, 16.492], [8.451, 5.854, 22.11], [5.728, 2.351, 21.923], [5.69, 0.602, 23.88], [2.137, 1.81, 15.848], [5.689, 7.607, 23.88], [9.787, 7.58, 20.158], [3.518, 7.976, 14.585], [7.074, 7.784, 19.625], [0.436, 4.103, 23.872], [9.567, 7.603, 22.398], [1.224, 3.795, 15.535], [2.888, 0.189, 14.822], [5.127, 5.748, 15.506], [3.438, 0.55, 18.52], [8.779, 0.737, 18.104], [6.985, 9.349, 23.505], [4.688, 0.894, 17.019], [3.203, 2.354, 22.12], [5.731, 9.348, 21.922], [9.565, 4.103, 22.397], [0.436, 0.602, 23.872], [4.521, 7.551, 20.306], [8.452, 9.352, 22.112], [9.56, 5.766, 18.31], [4.503, 0.45, 20.242], [4.315, 7.606, 22.41], [2.783, 7.848, 17.057], [8.132, 7.601, 23.928], [2.877, 4.103, 23.932], [1.978, 10.455, 17.22], [5.689, 4.105, 23.88], [2.265, 2.818, 13.364], [8.13, 4.103, 23.924], [1.727, 9.352, 23.505], [9.907, 4.063, 20.31], [0.435, 7.603, 23.872], [10.085, 2.22, 18.166], [9.767, 0.657, 20.254], [5.779, 6.077, 19.671], [6.46, 3.388, 16.852], [0.618, 2.34, 19.834], [0.478, 5.847, 21.916], [7.558, 7.246, 14.756], [1.729, 5.85, 23.504], [6.984, 5.853, 23.505], [1.784, 7.8, 19.63], [7.149, 0.281, 19.081], [4.724, 4.343, 20.02], [9.566, 0.604, 22.399], [3.2, 9.355, 22.119], [2.876, 0.603, 23.934], [3.201, 5.854, 22.118], [0.475, 2.351, 21.918], [8.132, 0.601, 23.927], [4.316, 0.604, 22.411], [4.473, 9.092, 18.392], [8.664, 7.572, 18.233], [0.535, 9.415, 19.863], [5.918, 9.503, 19.868], [4.317, 4.105, 22.408], [1.922, 4.06, 20.111], [3.214, 4.268, 18.676], [6.926, 6.127, 17.718], [0.477, 9.348, 21.917], [8.448, 2.352, 22.111], [1.729, 2.352, 23.504], [2.875, 7.603, 23.933], [0.455, 5.716, 19.792], [10.326, 8.906, 11.671], [4.247, 6.179, 18.273], [8.139, 1.14, 16.164], [9.026, 4.737, 15.612], [1.201, 6.242, 14.879], [8.232, 0.057, 11.787], [4.735, 1.509, 13.261], [8.906, 9.625, 14.601], [5.821, 1.796, 15.476], [4.13, 9.708, 13.15], [10.169, 7.525, 16.602], [7.486, 8.686, 16.835], [9.736, 9.469, 18.256], [9.264, 0.864, 14.809], [1.398, 8.891, 15.696], [2.65, 2.45, 18.0], [3.321, 7.682, 18.829], [0.404, 0.89, 15.318], [1.615, 5.382, 18.001], [1.778, 0.542, 19.826], [4.966, 7.818, 16.305], [3.096, 5.062, 14.52], [0.014, 4.197, 13.277]]}, "structure_after_r2SCAN": {"cell_angstrom": [10.5, 10.5, 29.0], "elements": "O O Si O O O O O O O Si O O O Si Si O O Si Si O O Si Si O O Si O Si Si O Si Si Si Si Si O Si Si O Si O Si O O O O O Si O O O O O O Si O O O O O O O Si O O Si O O O O O O Hf Hf Hf O O O Hf O O O O O Hf O O O Hf Hf Hf O O O Hf O O O O O Hf O O O O O O O Hf O O O O Hf O Hf O O Hf Hf O O O Hf O O O O O Hf O Hf Hf Hf Hf O Hf O O O Hf O Hf O O O O O O O O Th Th O O O Al Th O Al O O O Th Th Th", "tags": "10100010110100101111011010000011100011111111101011110000100000100001011122112221211122111112122221211212212122121111121221112222222111121112222111111111111111111111111", "positions_angstrom": [[8.384, 8.819, 9.889], [10.096, 2.97, 5.989], [0.85, 10.085, 11.136], [10.276, 7.886, 8.113], [8.275, 9.634, 7.469], [0.673, 5.413, 7.231], [8.589, 2.56, 10.604], [6.567, 9.819, 5.324], [1.246, 6.326, 9.689], [0.198, 1.057, 11.423], [7.968, 6.648, 6.338], [6.299, 6.148, 12.84], [10.433, 0.871, 7.534], [6.603, 4.826, 8.33], [7.66, 6.994, 13.12], [10.237, 1.318, 5.979], [4.392, 4.254, 12.775], [9.222, 2.158, 13.252], [7.641, 9.226, 15.078], [2.294, 5.586, 10.705], [8.426, 7.992, 5.482], [3.621, 2.156, 11.14], [6.026, 4.559, 12.655], [3.906, 7.888, 7.888], [3.647, 6.472, 10.944], [9.047, 0.356, 5.355], [1.273, 0.52, 8.365], [5.052, 3.951, 6.509], [8.095, 9.594, 5.856], [8.754, 8.41, 8.421], [6.3, 4.24, 11.08], [4.806, 7.532, 10.562], [3.154, 2.691, 9.652], [2.573, 0.771, 5.825], [4.541, 2.48, 6.96], [5.128, 10.182, 5.99], [2.223, 9.838, 11.876], [9.177, 1.541, 11.711], [8.646, 9.236, 11.403], [7.707, 8.354, 12.303], [6.834, 5.264, 9.878], [5.124, 8.591, 11.7], [3.734, 2.727, 12.652], [2.792, 4.241, 9.912], [1.806, 5.42, 12.268], [2.347, 10.496, 7.261], [6.655, 3.835, 13.969], [4.578, 6.407, 7.74], [9.368, 3.871, 9.976], [8.436, 5.202, 10.079], [6.147, 6.699, 10.146], [0.077, 4.005, 11.012], [7.896, 7.128, 7.907], [5.435, 1.147, 6.671], [3.135, 2.264, 6.164], [9.962, 4.317, 6.952], [8.929, 6.093, 12.828], [4.354, 2.448, 8.566], [2.32, 7.533, 7.65], [6.473, 6.124, 5.981], [8.878, 5.3, 6.228], [1.109, 0.936, 5.144], [4.212, 8.439, 9.352], [0.96, 6.769, 8.125], [9.624, 3.639, 8.398], [4.681, 8.892, 6.875], [5.628, 5.337, 7.132], [1.881, 1.846, 9.113], [3.78, 10.468, 5.066], [3.518, 4.028, 15.995], [6.184, 9.909, 14.629], [0.978, 9.944, 9.52], [5.651, 6.234, 21.582], [6.905, 2.732, 23.163], [7.01, 5.212, 15.946], [0.039, 5.871, 16.249], [8.374, 6.236, 21.768], [5.651, 2.732, 21.581], [5.613, 0.983, 23.538], [2.218, 2.247, 15.516], [5.612, 7.989, 23.537], [9.699, 7.964, 19.844], [3.747, 7.985, 14.217], [6.929, 8.165, 19.348], [0.359, 4.484, 23.529], [9.49, 7.984, 22.056], [1.023, 4.278, 15.092], [2.654, 0.195, 14.754], [5.242, 6.036, 15.359], [3.113, 0.807, 18.352], [8.673, 1.142, 18.045], [6.908, 9.731, 23.163], [3.941, 1.386, 16.498], [3.126, 2.735, 21.777], [5.654, 9.729, 21.579], [9.488, 4.484, 22.055], [0.359, 0.984, 23.53], [4.396, 7.928, 19.958], [8.375, 9.733, 21.769], [9.541, 6.094, 18.052], [4.374, 0.822, 19.906], [4.238, 7.987, 22.067], [2.835, 8.043, 16.63], [8.055, 7.982, 23.586], [2.8, 4.484, 23.589], [1.67, 10.063, 17.711], [5.612, 4.486, 23.538], [2.375, 2.802, 13.506], [8.053, 4.484, 23.581], [1.65, 9.733, 23.163], [9.876, 4.465, 20.017], [0.358, 7.984, 23.53], [9.853, 2.712, 17.924], [9.635, 0.998, 19.895], [5.653, 6.384, 19.405], [6.437, 3.632, 16.839], [0.574, 2.796, 19.47], [0.402, 6.228, 21.573], [7.509, 7.587, 14.654], [1.652, 6.232, 23.162], [6.907, 6.234, 23.162], [1.681, 7.947, 19.349], [6.824, 0.725, 18.588], [4.611, 4.656, 19.588], [9.489, 0.985, 22.057], [3.123, 9.737, 21.777], [2.799, 0.985, 23.592], [3.124, 6.236, 21.776], [0.398, 2.732, 21.575], [8.055, 0.983, 23.584], [4.24, 0.985, 22.068], [4.362, 9.477, 18.045], [8.582, 7.901, 18.073], [0.495, 9.759, 19.435], [5.774, 9.857, 19.527], [4.24, 4.486, 22.066], [1.907, 4.464, 19.642], [3.181, 4.523, 18.08], [6.894, 6.43, 17.556], [0.4, 9.729, 21.575], [8.372, 2.733, 21.769], [1.652, 2.734, 23.161], [2.798, 7.984, 23.59], [0.498, 6.069, 19.478], [10.226, 9.036, 11.687], [4.205, 6.52, 17.946], [8.078, 1.459, 15.984], [8.924, 5.035, 15.348], [1.111, 6.834, 14.744], [8.193, 0.262, 11.684], [4.751, 1.736, 13.438], [8.995, 9.944, 14.552], [5.861, 2.033, 15.534], [4.07, 9.905, 13.051], [9.947, 7.857, 16.385], [7.366, 9.028, 16.666], [9.531, 9.833, 17.97], [9.351, 1.194, 14.796], [1.155, 9.143, 15.592], [2.177, 2.64, 17.834], [3.187, 7.991, 18.458], [0.444, 1.308, 15.432], [1.6, 5.702, 17.546], [1.662, 0.975, 19.761], [5.064, 8.108, 16.14], [3.038, 5.726, 14.402], [-0.164, 4.445, 13.197]]}, "run_times": ["melt and quench of 2 cells with the learned potential PET-MAD, 64 runs (167 atoms): 3,600 to 5,682 s each on 4 vCPUs (AMD EPYC).", "r²SCAN relaxation, 127 runs (167 atoms): 162 to 1,112 s each on 16 vCPUs (AMD EPYC, Intel Xeon).", "HSE06 single point, 4 runs (167 atoms): 688 to 862 s each on 16 vCPUs (AMD EPYC, Intel Xeon)."]}